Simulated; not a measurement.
{"property": "energy of a planar fault", "host": "CdSe", "host_structure": "wurtzite", "fault": "prismatic stacking fault on (1 1 -2 0), with a shift of 1/2[1 -1 0 1]", "series": ["The prismatic stacking fault on (1 1 -2 0), with a shift of 1/2[1 -1 0 1] in wurtzite crystals", "Planar faults in wurtzite CdSe"], "definition": "The energy is the excess over the perfect crystal, for each unit of the fault's area.", "method": "r²SCAN, with plane waves and PAW, in a periodic cell of 56 atoms with no vacuum, and one fault in its 31 Å. The learned potential PET-MAD relaxed 4 shaken starts, and 4 in cells doubled in the plane. r²SCAN relaxed the ideal structure, the potential's lowest and a shake of the best, with the atoms and the cell's third vector free. No atom was added or removed. The plane waves faded out smoothly about a cutoff of 450 eV, with Gaussian smearing of 0.01 eV, and energies are taken to zero width. It was relaxed on 4×4×2 (generalised) k-points, and its energy is on 7×6×1 (generalised). The DFT code's search for lower electronic states ran on each final structure, and included magnetic ones. HSE06, PBEsol and LDA repeated it as single points on r²SCAN's structures, at 300, 300 and 300 eV. The structures were scaled by 0.992 for PBEsol and 0.980 for LDA, which brings the pure host to that functional's own volume. HSE06 took the coarser mesh, and its energies add r²SCAN's change from that to the finer one. TASK gave band edges alone. There is no spin–orbit coupling, and no vibration or temperature. Neighbours are listed out to 3.24 Å, or to 1.22 times the nearest one's distance if that is more.", "known_errors": "Boundaries of this sort haven't been checked against measurements. Cells half as long again moved 14 faults' energies by 1.2 mJ/m² (0.5%) on average, and at most by 9 (2.5%). A search with about three times the starts changed none of 19 boundaries drawn at random.", "fault_energy_mJ_per_m2": {"r2SCAN": 223, "HSE06": 212, "PBEsol": 210, "LDA": 245}, "agreement": "The methods agree on the sign. They span 35, or 16% of their mean size.", "band_edges": {"about": "These are one-electron levels of the repeated cell, with no exciton. Each shift is from the perfect crystal's edge, aligned by the atoms' potentials midway between faults, and a narrowing over the gap means that the bands overlap. r²SCAN looked for the edges at the crystal's valleys and along lines of the plane's zone, and the other functionals took its best k-points, which are in the cell's first two reciprocal vectors. A share is a level's within 4 Å of a fault's middle, where 29% of the atoms lie. A level that the fault binds weakly or repels depends on the faults' spacing. A shift away from the gap comes from the repetition, and a lone fault has none. Against 12 measured falls of an exciton's energy at stacking faults, HSE06's narrowing had a median error of 23% (0.03 eV). It was within 15% for six of seven faults in 4H-SiC and 78% too large for the (4,1) fault, and 31 to 52% too small in GaN, ZnO and GaAs. Other boundaries' levels weren't checked. Cells half as long again moved five narrowings by 0.02 eV (14%) on average, and more than doubled 3C-SiC's, which is polar.", "HSE06": {"perfect_gap_eV": 1.544, "narrowing_eV": 0.032, "last_filled_level": {"shift_eV": 0.06, "share_near_a_fault": 0.6, "k_in_the_plane": [0.0, 0.0]}, "first_empty_level": {"shift_eV": 0.028, "share_near_a_fault": 0.26, "k_in_the_plane": [0.0, 0.0]}}, "r2SCAN": {"perfect_gap_eV": 1.111, "narrowing_eV": 0.029, "last_filled_level": {"shift_eV": 0.056, "share_near_a_fault": 0.6, "k_in_the_plane": [0.0, 0.0]}, "first_empty_level": {"shift_eV": 0.027, "share_near_a_fault": 0.27, "k_in_the_plane": [0.0, 0.0]}}, "TASK": {"perfect_gap_eV": 2.112, "narrowing_eV": 0.047, "last_filled_level": {"shift_eV": 0.073, "share_near_a_fault": 0.66, "k_in_the_plane": [0.0, 0.0]}, "first_empty_level": {"shift_eV": 0.026, "share_near_a_fault": 0.25, "k_in_the_plane": [0.0, 0.0]}}, "agreement_on_the_narrowing": "The methods agree on the sign. They span 0.018, or 50% of their mean size."}, "at_the_fault_r2SCAN": {"energy_for_each_cell_of_the_plane_meV": 740.3, "area_of_that_cell_ang2": 53.21, "on_the_coarser_mesh_mJ_per_m2": 223, "expansion_along_the_normal_ang": 0.316, "nearest_inequivalent_atoms": [{"element": "Se", "height_ang": -3.48, "neighbours_ang": "1 Cd at 2.632, 2 Cd at 2.651, 1 Cd at 2.657", "bader_charge_e": -0.82}, {"element": "Cd", "height_ang": -3.46, "neighbours_ang": "1 Se at 2.634, 2 Se at 2.651, 1 Se at 2.665", "bader_charge_e": 0.83}, {"element": "Cd", "height_ang": -1.39, "neighbours_ang": "1 Se at 2.632, 1 Se at 2.653, 1 Se at 2.686, 1 Se at 2.727", "bader_charge_e": 0.82}, {"element": "Se", "height_ang": -1.28, "neighbours_ang": "1 Cd at 2.634, 1 Cd at 2.653, 1 Cd at 2.686, 1 Cd at 2.727", "bader_charge_e": -0.83}, {"element": "Se", "height_ang": 1.16, "neighbours_ang": "1 Cd at 2.634, 1 Cd at 2.653, 1 Cd at 2.686, 1 Cd at 2.727", "bader_charge_e": -0.84}, {"element": "Cd", "height_ang": 1.28, "neighbours_ang": "1 Se at 2.632, 1 Se at 2.653, 1 Se at 2.686, 1 Se at 2.727", "bader_charge_e": 0.83}, {"element": "Cd", "height_ang": 3.35, "neighbours_ang": "1 Se at 2.634, 2 Se at 2.651, 1 Se at 2.665", "bader_charge_e": 0.83}, {"element": "Se", "height_ang": 3.36, "neighbours_ang": "1 Cd at 2.632, 2 Cd at 2.651, 1 Cd at 2.657", "bader_charge_e": -0.82}]}, "starts_on_the_coarser_mesh_r2SCAN": [{"start": "the ideal structure", "atoms": 56, "energy_mJ_per_m2": 224, "sideways_move_from_the_ideal_ang": 0.0, "ended": "as the one given"}, {"start": "the potential's lowest", "atoms": 56, "energy_mJ_per_m2": 224, "sideways_move_from_the_ideal_ang": 0.0}, {"start": "a shake of the best", "atoms": 56, "energy_mJ_per_m2": 224, "sideways_move_from_the_ideal_ang": 0.0}], "perfect_crystal_r2SCAN": {"space_group": "P6_3mc (186)", "unstrained_cell_to_which_the_indices_refer": {"a_ang": 4.34, "b_ang": 4.34, "c_ang": 7.078, "alpha": 90.0, "beta": 90.0, "gamma": 120.0}, "bulk_modulus_at_fixed_shape_and_sites_GPa": 51, "unstrained_gap_eV": 1.11, "atoms": [{"element": "Cd", "neighbours_ang": "3 Se at 2.655, 1 Se at 2.661", "bader_charge_e": 0.83}, {"element": "Se", "neighbours_ang": "3 Cd at 2.655, 1 Cd at 2.661", "bader_charge_e": -0.83}]}, "structure_r2SCAN": {"space_group": "Iba2 (45)", "cell_ang": [[7.078, 0.0, 0.0], [0.0, 7.517, 0.0], [-3.539, -3.758, 30.695]], "atoms_ang": ["Cd -0.007 1.251 0.974", "Cd 3.532 6.266 0.974", "Se 4.410 1.254 0.975", "Se 0.871 6.262 0.975", "Cd -0.007 5.009 3.145", "Cd 3.532 2.508 3.145", "Se 4.410 5.014 3.144", "Se 0.871 2.503 3.144", "Cd -0.007 1.248 5.313", "Cd 3.532 6.269 5.313", "Se 4.410 1.258 5.317", "Se 0.871 6.259 5.317", "Cd -0.007 5.000 7.485", "Cd 3.532 2.517 7.485", "Se 4.410 5.023 7.486", "Se 0.871 2.494 7.486", "Cd -0.010 1.219 9.644", "Cd 3.529 6.297 9.644", "Se 4.409 1.282 9.665", "Se 0.870 6.235 9.665", "Cd -0.012 4.958 11.831", "Cd 3.527 2.559 11.831", "Se 4.417 5.054 11.818", "Se 0.878 2.463 11.818", "Cd 0.004 1.114 13.902", "Cd 3.543 -1.114 13.902", "Se 4.448 1.412 14.016", "Se 0.909 -1.412 14.016", "Cd 3.543 1.114 16.571", "Cd 0.004 -1.114 16.571", "Se 0.909 1.412 16.457", "Se 4.448 -1.412 16.457", "Cd 3.527 4.958 18.643", "Cd -0.012 2.559 18.643", "Se 0.878 5.054 18.656", "Se 4.417 2.463 18.656", "Cd 3.529 1.219 20.830", "Cd -0.010 -1.219 20.830", "Se 0.870 1.282 20.809", "Se 4.409 -1.282 20.809", "Cd 3.532 -2.517 22.989", "Cd -0.007 2.517 22.989", "Se 0.871 -2.494 22.988", "Se 4.410 2.494 22.988", "Cd 3.532 1.248 25.161", "Cd -0.007 -1.248 25.161", "Se 0.871 1.258 25.157", "Se -2.668 -1.258 25.157", "Cd 3.532 -2.508 27.329", "Cd -0.007 2.508 27.329", "Se 0.871 -2.503 27.330", "Se -2.668 2.503 27.330", "Cd 3.532 1.251 29.500", "Cd -0.007 -1.251 29.500", "Se 0.871 1.254 29.499", "Se -2.668 -1.254 29.499"]}, "run_times": ["r²SCAN relaxation of the perfect crystal, in the DFT code (4 atoms): 20 s on 8 vCPUs (AMD EPYC).", "a search of a boundary's structures on the learned potential PET-MAD (56 atoms): 64 s on 16 vCPUs (AMD EPYC).", "r²SCAN relaxation of a fault, with single points of it and of the perfect crystal, in the DFT code (56 atoms): 911 s on 16 vCPUs (AMD EPYC).", "HSE06 single points on r²SCAN's structures, in the DFT code (56 atoms): 1,237 s on 32 vCPUs (AMD EPYC 9755).", "PBEsol search for the perfect crystal's volume, in the DFT code (4 atoms): 10 s on 8 vCPUs (Intel Xeon).", "PBEsol single points on r²SCAN's structures, in the DFT code (56 atoms): 193 s on 16 vCPUs (Intel Xeon 6975P-C).", "LDA search for the perfect crystal's volume, in the DFT code (4 atoms): 13 s on 8 vCPUs (Intel Xeon).", "LDA single points on r²SCAN's structures, in the DFT code (56 atoms): 178 s on 16 vCPUs (Intel Xeon 6975P-C).", "TASK single points on r²SCAN's structures, in the DFT code (56 atoms): 423 s on 16 vCPUs (Intel Xeon 6975P-C)."]}